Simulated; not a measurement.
{"formula": "TiPdPtGa", "space_group": "I-4m2", "property": "Bader charges", "method": {"name": "r²SCAN, with Bader's analysis of the density", "program": "our DFT code", "known_error": "In our tests on over 100 crystals, our DFT code's and VASP's mean charges of an element differed by 0.01 e in the median, and by about 0.3 e at most, in perchlorates, where our DFT code's match a calculation with all the electrons."}, "notes": ["A Bader charge is not an oxidation state: in a salt it's usually smaller, and in an alloy it also counts how the atoms share the space.", "Our own script averages the atoms' charges, and gives any maximum of the density on a bond between two like atoms of a non-metal or metalloid to those atoms.", "Electrons between the atoms, as in an electride, count as an atom's unless the density has a maximum there.", "The values leave out spin–orbit coupling.", "The remaining notes are on the crystal's structure and ground state.", "r²SCAN can give a metal moments that are too large, or that the real one lacks, and can choose the wrong order."], "structure": {"cell": {"a": 4.025, "c": 7.368}, "sites": [["Ti", "2a", 0, 0, 0], ["Pd", "2c", 0, 0.5, 0.25], ["Pt", "2d", 0, 0.5, 0.75], ["Ga", "2b", 0, 0, 0.5]], "relaxed_in": "r²SCAN", "starting_structure": "a calculated one from the Alexandria database"}, "values": {"mean_charges_e": {"Ti": 1.51, "Pd": -0.6, "Pt": -1.24, "Ga": 0.33}, "mean_basin_volumes_Å3": {"Ti": 9.5, "Pd": 16.8, "Pt": 20.5, "Ga": 12.9}}, "ground_state": {"method": "r²SCAN", "program": "our DFT code", "energy_above_hull_meV_per_atom": 42, "magnetic_order": "ferromagnetic"}, "run_times": {"this_property": ["Our DFT code, r²SCAN single point with Bader charges (4 atoms, 3,456 k-points, spin-polarised): 2.1 min on 4 vCPUs (Intel Xeon)."]}}